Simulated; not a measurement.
{"formula": "La2SiO4(CN2)", "space_group": "P-1", "property": "Seebeck coefficient against doping and temperature", "of": {"carriers": "electrons"}, "method": {"name": "Boltzmann equation at a constant relaxation time, on r²SCAN's bands with spin–orbit coupling", "program": "The DFT code and BoltzTraP2 26.3.1", "known_error": "In our only tests with gaps over 1 eV in r²SCAN, on three oxides and TiCoSb, whose gaps reach 2.2 eV, it fell short of all 14 measured coefficients, typically by a third."}, "notes": ["BoltzTraP2 interpolated the bands from 235 k-points that symmetry leaves distinct, and misses further points near the edges by about 1 meV.", "Each mass is that of one parabolic band with as many electrons and the same conductivity or Seebeck coefficient.", "The values without an axis are for grains of all orientations side by side. In so low a symmetry the axes are the conductivity's principal ones, which are found anew at each doping and temperature.", "While one sign of carrier conducts, the coefficient depends on how the relaxation time changes with energy, and not on its length. The second set of values has scattering in proportion to the density of states, which in doped crystals missed measurements by more, nearly always falling short, and sometimes had the wrong sign.", "Doping only moves the Fermi level in the static crystal's bands, which is crude at 10²¹ per cm³. Phonon drag and polarons are left out, and whether the crystal can be so doped or so heated isn't calculated.", "The remaining notes are on the crystal's structure and ground state.", "The gap in r²SCAN is typically 20 to 30% too narrow, by our tests."], "caution": "Some of these results are doubtful; see the notes after them.", "values": {"net_doping_per_cm3": [1e+18, 1e+19, 1e+20, 1e+21], "seebeck_coefficient_microvolt_per_K": {"300 K": [-762, -564, -365, -166], "600 K": [-818, -620, -421, -221], "900 K": [-854, -656, -457, -258]}, "seebeck_coefficient_with_scattering_by_density_of_states_microvolt_per_K": {"300 K": [-728, -529, -331, -134], "600 K": [-794, -595, -397, -197], "900 K": [-833, -635, -436, -237]}, "seebeck_coefficient_by_axis_microvolt_per_K": {"best conducting": {"300 K": [-758, -560, -361, -162], "600 K": [-813, -615, -416, -216], "900 K": [-848, -650, -452, -252]}, "second": {"300 K": [-765, -567, -368, -169], "600 K": [-821, -623, -424, -225], "900 K": [-857, -659, -460, -261]}, "third": {"300 K": [-772, -574, -375, -175], "600 K": [-829, -631, -432, -233], "900 K": [-865, -667, -469, -270]}}, "conductivity_over_relaxation_time_1e18_per_ohm_m_s": {"300 K": [0.0018, 0.018, 0.17, 1.5], "600 K": [0.00076, 0.0075, 0.075, 0.68], "900 K": [0.00042, 0.0042, 0.041, 0.39]}, "conductivity_over_relaxation_time_by_axis_1e18_per_ohm_m_s": {"best conducting": {"300 K": [0.0031, 0.031, 0.31, 2.6], "600 K": [0.0013, 0.013, 0.13, 1.2], "900 K": [0.0007, 0.007, 0.07, 0.65]}, "second": {"300 K": [0.0013, 0.013, 0.12, 1.1], "600 K": [0.00055, 0.0055, 0.055, 0.5], "900 K": [0.00031, 0.0031, 0.031, 0.29]}, "third": {"300 K": [0.00087, 0.0087, 0.086, 0.76], "600 K": [0.00041, 0.0041, 0.04, 0.37], "900 K": [0.00024, 0.0024, 0.024, 0.22]}}, "fermi_level_above_the_conduction_band_bottom_eV": {"300 K": [-0.19, -0.13, -0.07, 0.0], "600 K": [-0.43, -0.31, -0.19, -0.07], "900 K": [-0.69, -0.52, -0.34, -0.15]}, "conductivity_mass_in_electron_masses": {"300 K": [16, 16, 16, 19], "600 K": [37, 37, 38, 41], "900 K": [67, 67, 68, 73]}, "seebeck_mass_in_electron_masses": {"300 K": [8.0, 8.0, 7.9, 7.1], "600 K": [6.2, 6.2, 6.1, 5.8], "900 K": [5.4, 5.4, 5.4, 5.2]}, "highest_power_factor_over_relaxation_time_1e10_W_per_m_K2_s": {"300 K": 4.3, "600 K": 3.3, "900 K": 2.6}, "doping_at_that_power_factor_per_cm3": {"300 K": 7e+20, "600 K": 1e+21, "900 K": 1e+21}, "seebeck_coefficient_at_that_power_factor_microvolt_per_K": {"300 K": -196, "600 K": -221, "900 K": -258}, "gap_of_these_bands_eV": 4.11}, "structure": {"cell": {"a": 6.55, "b": 6.817, "c": 6.833, "alpha": 86.99, "beta": 73.47, "gamma": 74.4}, "sites": [["La", "2i", 0.0471, 0.1785, 0.2148], ["La", "2i", 0.4376, 0.2658, 0.6721], ["Si", "2i", 0.4545, 0.7999, 0.8133], ["C", "2i", 0.0618, 0.6799, 0.3047], ["O", "2i", 0.2251, 0.9816, 0.8882], ["O", "2i", 0.3687, 0.1101, 0.3669], ["O", "2i", 0.3856, 0.6348, 0.697], ["O", "2i", 0.4158, 0.2734, 0.0182], ["N", "2i", 0.0228, 0.4325, 0.7601], ["N", "2i", 0.1382, 0.7988, 0.373]], "relaxed_in": "r²SCAN", "starting_structure": "a calculated one from the Open Quantum Materials Database"}, "ground_state": {"method": "r²SCAN", "program": "dft", "energy_above_hull_meV_per_atom": 0, "magnetic_order": "none"}, "notes_on_the_results": {"notes": ["The electrons are so heavy that they may hop rather than move in bands, which the calculation assumes.", "The bands have a gap of 4.11 eV, against a gap of 4.12 eV without spin–orbit coupling. r²SCAN puts empty f bands too low and filled ones too high, so these results would be unreliable if the narrow f bands of La lay near a band edge, which this calculation doesn't tell.", "Within 0.3 eV of their bottom, the conduction bands have minima at the zone-boundary point k = (0.5, 0.5, 0.5) (one valley), at the zone-boundary point k = (0.5, 0.5, 0) (one valley, 0.07 eV higher), at the zone-boundary point k = (0.5, 0, 0) (one valley, 0.12 eV higher), at the zone-boundary point k = (0.5, 0.5, 0.5) (one valley, 0.12 eV higher) and further off at other points. Here k is in the reciprocal axes of the conventional cell. Valleys with a barrier of under 15 meV between them count as one.", "The highest power factor is sought among the dopings of 10¹⁷ to 10²¹ per cm³ that give the coefficient the carriers' own sign, and leave the Fermi level within 0.5 eV of the gap. At 600 and 900 K it is still rising at one of those limits."]}, "run_times": {"this_property": ["r²SCAN+SOC single point with band energies, 2 runs (20 atoms, 36 k-points): 26 s (bands at 76 k-points) and 2.1 min (bands at 195 k-points) on 16 vCPUs.", "BoltzTraP2, band interpolation and Boltzmann transport (20 atoms, 24 bands, 235 irreducible k-points): 6 s on 4 vCPUs (AMD EPYC).", "BoltzTraP2, band interpolation and search for valleys (20 atoms, 24 bands, 235 irreducible k-points): 2 s on 4 vCPUs (AMD EPYC).", "Together these used 41 vCPU-minutes."]}}